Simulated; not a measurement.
{"formula": "Ba2AgAl4Si3", "space_group": "P-4m2", "property": "orbital make-up of the electronic states", "method": {"name": "r²SCAN, with Löwdin's projections of the states", "program": "our DFT code", "known_error": "In our tests on 61 crystals, our DFT code and VASP agreed within 0.05 eV on a centre and 1 point on a share nine times in ten, but another choice of orbitals often changes a share by 10 to 60% of itself, and typically moves a centre by 0.1 eV, or by 0.3 for an early metal's d and 0.7 for a metal's p."}, "notes": ["Our DFT code projects the states on free atoms' orbitals, made orthogonal by Löwdin's method, and our own script averages over energy, so counts and shares are approximate.", "A shell's centre is the mean energy of the middle 80% of its filled states, over all its element's atoms, and its marks are the means around their 10% and 90% points. Its count includes its share of the bonds, so a formally empty shell has one too.", "Energies are from the Fermi level, and states are counted down to −12 eV, or −17 for Ba 5p, Al 3p and Si 3p. A shell may have gaps between its marks, so its centre is a mean and needn't be a level. Weight in a distant band can pull a mark far out, and the centre too.", "Densities of states are of both spins, and are converged to about 5%, except beside narrow peaks and in dips. Those at the Fermi level are averaged over about 0.1 eV, so beside a steep edge they take in its tail.", "The rest of the states lies in shells that aren't named, such as most elements' outer s, or in no orbital, as between the atoms. Most metals' empty p shells aren't projected on, so their neighbours' counts and shares take in part of that weight.", "The empty d shell of Ba is projected on for the shares, and not for the counts.", "The d shell of Ba is wide enough to take in part of the neighbours' states, so its weight at the Fermi level can be too high.", "These states are calculated without spin–orbit coupling, which would split Ba 5p."], "values": {"filled_shells": {"Ba 5p": {"electrons_per_atom": 5.9, "centre_eV": -13.85, "lower_mark_eV": -14.0, "upper_mark_eV": -12.3}, "Ag 4d": {"electrons_per_atom": 9.8, "centre_eV": -5.59, "lower_mark_eV": -6.4, "upper_mark_eV": -4.6}, "Al 3p": {"electrons_per_atom": 2.2, "centre_eV": -3.93, "lower_mark_eV": -9.9, "upper_mark_eV": -0.7}, "Si 3p": {"electrons_per_atom": 3.2, "centre_eV": -3.52, "lower_mark_eV": -6.7, "upper_mark_eV": -1.5}}, "states_at_the_fermi_level_per_eV_per_atom": 0.31, "mean_states_per_eV_per_atom_in_ranges_from_the_fermi_level": {"−1.5 to 0 eV": 0.29, "−0.3 to 0 eV": 0.27, "0 to 0.3 eV": 0.3, "0 to 1.5 eV": 0.47}, "shares_at_the_fermi_level_percent": {"Al 3p": 35, "Ba 5d": 24, "Si 3p": 13, "Ag 4d": 2, "the rest": 27}, "states_at_the_fermi_level_per_eV_per_atom_of_its_element": {"Ba 5d": 0.37, "Ag 4d": 0.052, "Al 3p": 0.27, "Si 3p": 0.14}}, "structure": {"cell": {"a": 4.577, "c": 10.527}, "sites": [["Ba", "2g", 0, 0.5, 0.2482], ["Ag", "1a", 0, 0, 0], ["Al", "1c", 0.5, 0.5, 0.5], ["Al", "1d", 0, 0, 0.5], ["Al", "2g", 0, 0.5, 0.8759], ["Si", "1b", 0.5, 0.5, 0], ["Si", "2g", 0, 0.5, 0.6215]], "relaxed_in": "r²SCAN", "starting_structure": "a calculated one from the Alexandria database"}, "ground_state": {"method": "r²SCAN", "program": "our DFT code", "energy_above_hull_meV_per_atom": 91, "magnetic_order": "none"}, "notes_on_the_results": {"notes": ["Within 1.5 eV of the Fermi level the density of states, per eV and atom and averaged over about 0.1 eV, is highest (0.64) at the upper end of that range. Within 1.5 eV of the Fermi level it is lowest (0.16) at −1.45 eV."]}, "run_times": {"this_property": ["Our DFT code, r²SCAN single point with density of states, 2 runs (10 atoms, 256 k-points, 1,372-point k-mesh for the density of states): 22 to 24 s each on 16 vCPUs (AMD EPYC).", "Of these, the runs added for the analysis of the shells (methods run: r²SCAN) used 5.9 vCPU-minutes.", "Of these, the runs added for the analysis of the Fermi level (methods run: r²SCAN) used 6.4 vCPU-minutes.", "A calculation may also rest on runs that weren't added for it."]}}